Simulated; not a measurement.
{"formula": "SrBi2Te4", "space_group": "R-3m", "property": "lattice thermal conductivity", "of": {"temperature_K": 300}, "method": {"name": "the phonons' Boltzmann equation with three-phonon, four-phonon and isotope scattering, and wave-like tunnelling between branches, on forces from r²SCAN+rVV10", "program": "The DFT code, phono3py 4.13 and FourPhonon 1.3, with our own scripts for the force constants", "known_error": "In our test of r²SCAN+rVV10 near 300 K on 14 crystals of layers or chains, and none of molecules, it was typically a factor of 1.4 from the measured value, and mostly too high."}, "notes": ["The crystal is taken as perfectly ordered, and any mixing of its elements on one kind of site, as in a solid solution, would usually lower the conductivity, and greatly if their masses differ widely.", "The conductivity is a mean over directions, for the perfect lattice as it is at 0 K, whether or not that survives to this temperature.", "The force constants were fitted to the forces in 114 randomly displaced supercells, with Born charges found by perturbation theory with r²SCAN.", "Across weak bonds the value is the least sure: in three layered crystals, other random supercells moved it by 11 to 24%, and the ratio of the best direction to the worst by up to 37%.", "The strongest bonds set the cubic forces' share, which says little of a loosely held atom.", "The carriers' medians are weighted by the heat that each mode carries, and that of the free path needn't be the product of the other two. These medians follow whichever modes still carry the heat, so more scattering can raise them.", "The carriers' speed along a direction is only its part that way, and the figures that name no direction are of the mean.", "Branches are counted from the lowest at each wavevector.", "The phonons' mesh has 1,521 wavevectors, and a listed mode's share of the heat is that of all its equivalent wavevectors together. The modes nearest Γ also stand for the longer waves that the mesh misses, so their shares, and those of the lowest frequencies, depend on the mesh.", "Tunnelling between branches is in the conductivity, and is left out of the shares of the heat and of the medians.", "An element's sites are numbered in the order in which the structure lists them.", "Wavevectors q are in the reciprocal axes of the conventional cell.", "The vibrations are calculated without spin–orbit coupling, which can shift them with such heavy atoms.", "The remaining notes are on the crystal's structure and ground state.", "Without spin–orbit coupling, the gap in r²SCAN+rVV10 of a compound of Pb, Bi or Po can be far wider than the real one, as it is in PbTe and Bi₂Te₃.", "With spin–orbit coupling a gap in r²SCAN+rVV10 is usually too narrow, so it needn't be nearer the real one than the gap without."], "structure": {"cell": {"a": 4.482, "c": 43.178}, "sites": [["Sr", "3a", 0, 0, 0], ["Bi", "6c", 0, 0, 0.4273], ["Te", "6c", 0, 0, 0.1322], ["Te", "6c", 0, 0, 0.2864]], "relaxed_in": "r²SCAN+rVV10", "starting_structure": "a calculated one, made by putting other elements into a structure from the Materials Project or the Crystallography Open Database and relaxing it with the learned potential PET-OMat"}, "values": {"conductivity_W_per_m_K": 1.9, "conductivity_by_axis_W_per_m_K": {"a": 2.4, "b": 2.4, "c": 0.82}, "isotopically_pure_conductivity_W_per_m_K": 1.9, "conductivity_in_100_nm_grains_W_per_m_K": 1.3, "conductivity_by_axis_within_one_100_nm_grain_W_per_m_K": {"a": 1.7, "b": 1.7, "c": 0.52}, "frequency_below_which_heat_is_carried_in_100_nm_grains_cm-1": {"50%": 36, "90%": 88}, "percent_of_heat_by_the_lowest_three_branches_in_100_nm_grains": 57, "lattice_thermal_diffusivity_mm2_per_s": 1.6, "isochoric_heat_capacity_MJ_per_m3_K": 1.14, "heat_carriers": {"median_free_path_nm": 29, "median_speed_km_per_s": 1.3, "median_lifetime_ps": 22, "percent_of_heat_capacity_that_carries_half_the_heat": 2.3}, "heat_carriers_along_the_best_direction": {"median_speed_km_per_s": 0.98, "median_lifetime_ps": 20, "percent_of_heat_capacity_that_carries_half_the_heat": 1.6}, "heat_carriers_along_the_worst_direction": {"median_speed_km_per_s": 0.7, "median_lifetime_ps": 37, "percent_of_heat_capacity_that_carries_half_the_heat": 0.39}, "frequency_below_which_heat_is_carried_cm-1": {"50%": 30, "90%": 71}, "percent_of_heat_by_frequency_cm-1": {"0 to 20": 28, "20 to 40": 41, "40 to 60": 18, "60 to 80": 4, "80 to 100": 3, "100 to 120": 4, "over 120": 2}, "percent_of_heat_by_branch": {"1": 28, "2": 21, "3": 19, "4": 7, "5": 6, "6": 6, "7 to 21": 14}, "modes_that_carry_the_most_heat": [{"branch": 3, "at": "q = (0, 1/13, 1/3)", "equivalent_wavevectors": 6, "frequency_cm-1": 19, "speed_km_per_s": 2.8, "lifetime_ps": 64, "percent_of_heat": 3.5}, {"branch": 3, "at": "q = (1/13, 0, 0)", "equivalent_wavevectors": 6, "frequency_cm-1": 20, "speed_km_per_s": 3.0, "lifetime_ps": 38, "percent_of_heat": 2.8}, {"branch": 2, "at": "q = (1/13, 0, 1/3)", "equivalent_wavevectors": 6, "frequency_cm-1": 11, "speed_km_per_s": 1.7, "lifetime_ps": 110, "percent_of_heat": 2.1}, {"branch": 1, "at": "q = (1/13, 0, 1/3)", "equivalent_wavevectors": 6, "frequency_cm-1": 10, "speed_km_per_s": 1.5, "lifetime_ps": 110, "percent_of_heat": 1.9}, {"branch": 2, "at": "q = (1/13, 0, 2/3)", "equivalent_wavevectors": 6, "frequency_cm-1": 11, "speed_km_per_s": 1.3, "lifetime_ps": 200, "percent_of_heat": 1.9}, {"branch": 1, "at": "q = (1/13, 0, 0)", "equivalent_wavevectors": 6, "frequency_cm-1": 11, "speed_km_per_s": 1.9, "lifetime_ps": 55, "percent_of_heat": 1.8}, {"branch": 3, "at": "q = (0, 0, 1/3)", "equivalent_wavevectors": 2, "frequency_cm-1": 6, "speed_km_per_s": 2.3, "lifetime_ps": 360, "percent_of_heat": 1.6}, {"branch": 2, "at": "q = (1/13, 0, 0)", "equivalent_wavevectors": 6, "frequency_cm-1": 12, "speed_km_per_s": 1.9, "lifetime_ps": 46, "percent_of_heat": 1.4}], "heat_capacity_weighted_anharmonic_linewidth_percent_of_frequency": 1.9, "cubic_forces_at_classical_thermal_displacements_percent_of_harmonic": 22, "four_phonon_percent_of_heat_carrying_phonons_scattering": 8, "tunnelling_percent_of_conductivity": 6}, "ground_state": {"method": "r²SCAN+rVV10", "program": "dft", "energy_above_hull_meV_per_atom": 39, "magnetic_order": "none"}, "notes_on_the_results": {"notes": ["The conductivity would be 9% higher without four-phonon scattering, and 3% lower in the relaxation-time approximation.", "Our own correction for the longest sound waves, which phono3py's mesh samples poorly, gives 7% of the conductivity.", "The grains' walls are taken to scatter every phonon. The conductivity in grains includes 0.10 W/(m K) of tunnelling, which was calculated again with the walls' scattering added to the modes' widths. The values by axis within one grain include tunnelling.", "Tunnelling isn't calculated again for the mean values without four-phonon scattering and with one isotope of each element, but is held at 0.11 W/(m K).", "By the fitted force constants, the lowest optical mode at Γ is 27 cm⁻¹, moving the atoms mostly perpendicular to c, with 69% of its kinetic energy on Bi and 31% on Te (25% on Te1); and the lowest mode of the waves that double the cell, at q = (0, 0, 3/2), is 15 cm⁻¹, moving the atoms mostly perpendicular to c, with 48% of its kinetic energy on Bi and 44% on Te (22% on Te2 and 22% on Te1). Under 40 cm⁻¹ the fit can be off by tens of cm⁻¹, and can hide a weak instability. A mode can be low because its atoms are heavy, so these shares needn't show which atom is held most loosely.", "A separate calculation of its harmonic spectrum, by frozen waves, found no imaginary mode at its own wavevectors."]}, "run_times": {"this_property": ["Drawing of randomly displaced supercells: 1 s on 4 vCPUs (AMD EPYC).", "r²SCAN+rVV10 single point, 118 runs: from 7 s (35 atoms, 4 k-points) to 30 s (35 atoms, 20 k-points) on 16 vCPUs (AMD EPYC), summing to 25 min.", "r²SCAN DFPT permittivity and Born charges with their ground state (7 atoms, 98 k-points, 392-point k-mesh for the density and further k-points of its own for the field's response): 3.9 min on 4 vCPUs (Intel Xeon 6975P-C).", "phono3py and FourPhonon, phonon Boltzmann transport with three-phonon scattering and randomly sampled four-phonon processes, after a fit of force constants to given forces (7 atoms, 1,521 three-phonon q-points): 4.9 min on 16 vCPUs (AMD EPYC).", "Together these used 8.3 vCPU-hours."]}}